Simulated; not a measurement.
{"formula": "Ta3MoSeS7", "space_group": "R3m", "property": "orbital make-up of the electronic states", "method": {"name": "r²SCAN+rVV10, with Löwdin's projections of the states", "program": "our DFT code", "known_error": "In our tests on 61 crystals, our DFT code and VASP agreed within 0.05 eV on a centre and 1 point on a share nine times in ten, but another choice of orbitals often changes a share by 10 to 60% of itself, and typically moves a centre by 0.1 eV, or by 0.3 for an early metal's d and 0.7 for a metal's p."}, "notes": ["Our DFT code projects the states on free atoms' orbitals, made orthogonal by Löwdin's method, and our own script averages over energy, so counts and shares are approximate.", "A shell's centre is the mean energy of the middle 80% of its filled states, over all its element's atoms, and its marks are the means around their 10% and 90% points. Its count includes its share of the bonds, so a formally empty shell has one too.", "Energies are from the Fermi level, and states are counted down to −17 eV. A shell may have gaps between its marks, so its centre is a mean and needn't be a level. Weight in a distant band can pull a mark far out, and the centre too.", "Densities of states are of both spins, and are converged to about 5%, except beside narrow peaks and in dips. Those at the Fermi level are averaged over about 0.1 eV, so beside a steep edge they take in its tail.", "The rest of the states lies in shells that aren't named, such as most elements' outer s, or in no orbital, as between the atoms. Most metals' empty p shells aren't projected on, so their neighbours' counts and shares take in part of that weight.", "These states are calculated without spin–orbit coupling, which would split Se 4p and Ta 5d."], "caution": "The crystal's structure or ground state is in some doubt; see the notes after the results.", "structure": {"cell": {"a": 3.307, "c": 74.14}, "sites": [["Ta", "3a", 0, 0, 0], ["Ta", "3a", 0, 0, 0.2502], ["Ta", "3a", 0, 0, 0.5005], ["Mo", "3a", 0, 0, 0.7482], ["Se", "3a", 0, 0, 0.4373], ["S", "3a", 0, 0, 0.146], ["S", "3a", 0, 0, 0.1881], ["S", "3a", 0, 0, 0.3947], ["S", "3a", 0, 0, 0.6456], ["S", "3a", 0, 0, 0.6877], ["S", "3a", 0, 0, 0.8958], ["S", "3a", 0, 0, 0.9379]], "relaxed_in": "r²SCAN+rVV10", "starting_structure": "a calculated one, made by putting other elements into a structure from the Materials Project or the Crystallography Open Database and relaxing it with the learned potential PET-OMat"}, "values": {"filled_shells": {"Ta 5d": {"electrons_per_atom": 3.8, "centre_eV": null, "lower_mark_eV": null, "upper_mark_eV": -0.5}, "Mo 4d": {"electrons_per_atom": 5.2, "centre_eV": -3.05, "lower_mark_eV": null, "upper_mark_eV": -0.8}, "Se 4p": {"electrons_per_atom": 4.2, "centre_eV": -3.39, "lower_mark_eV": -5.7, "upper_mark_eV": -1.4}, "S 3p": {"electrons_per_atom": 4.4, "centre_eV": -3.38, "lower_mark_eV": -5.6, "upper_mark_eV": -1.5}}, "states_at_the_fermi_level_per_eV_per_atom": 0.47, "mean_states_per_eV_per_atom_in_ranges_from_the_fermi_level": {"−1.5 to 0 eV": 0.39, "−0.3 to 0 eV": 0.32, "0 to 0.3 eV": 0.42, "0 to 1.5 eV": 0.18}, "shares_at_the_fermi_level_percent": {"Ta 5d": 69, "S 3p": 21, "Mo 4d": 3, "the rest": 7}, "states_at_the_fermi_level_per_eV_per_atom_of_its_element": {"Ta 5d": 1.29, "Mo 4d": 0.17, "Se 4p": 0.015, "S 3p": 0.17}}, "ground_state": {"method": "r²SCAN+rVV10", "program": "our DFT code", "energy_above_hull_meV_per_atom": 6, "magnetic_order": "ferromagnetic", "kind_of_order_is_decided_in_this_method": false}, "notes_on_the_results": {"notes": ["Part of Ta 5d lies far down, among the s bands, which pull its lower mark down to −10.0 eV, and can pull its centre too, which comes out at −3.57 eV, so neither is given as a value.", "Part of Mo 4d lies far down, among the s bands, which pull its lower mark down to −7.8 eV, so that isn't given as a value.", "Within 1.5 eV of the Fermi level the density of states, per eV and atom and averaged over about 0.1 eV, is highest (0.62) at the lower end of that range. Within 1.5 eV of the Fermi level it is lowest (0.067) at +1.25 eV.", "The remaining notes are on the crystal's structure and ground state.", "The crystal's relaxation moved far from the starting structure.", "The magnetic order is undecided, since the lowest states are too close to rank with confidence. DFT often gives a metal weak moments that the real one lacks, so this one's may not be real."]}, "run_times": {"this_property": ["Our DFT code, r²SCAN+rVV10 single point with density of states, 2 runs (12 atoms, 23×23×23 k-mesh for the density of states, spin-polarised): 19 min (19×19×19 k-mesh) and 37 min (12×12×12 k-mesh) on 16 vCPUs (AMD EPYC)."]}}